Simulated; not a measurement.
{"series": "on amorphous InGaZnO₄ with 6.9 OH per nm²: SnL₄ binds at O–H and loses L as HL", "what_changes": "the ligand L", "about": "These values are gathered from the members' own records, and the series may have further members that aren't given here. A pair of members is compared in the methods that have both. The methods disagree on it if two put it in opposite orders, each by more than any stated margin, and it's otherwise too close to tell if one is within that margin. Signs are counted likewise. A percentage is null where the mean size is within the margin. Agreement between methods doesn't show that they're right.", "quantities": [{"quantity": "the barrier from the lowest earlier minimum on the surface to the saddle, in eV", "methods_and_checks": ["Plane-wave PAW DFT on slabs in VASP 6.6.1, with no zero-point terms. A learned potential proposed the structures, r²SCAN+rVV10 converged them, and any other method is a single point on those. This sort of step missed our check against measurements. Against 4 measured apparent activation energies, of silanes with silica's OH and of water with Al–CH₃, with zero-point terms added, r²SCAN+rVV10 was off by 0.27 eV on average (31% of their mean size), and too low in 2. On the same structures the error was 0.26 eV (30%) in HSE06-D3(BJ), 0.28 eV (33%) in rev-vdW-DF2, 0.48 eV (56%) in RPBE. Of 5 differences over 0.3 eV between those cases, r²SCAN+rVV10 had the right sign in 3, and was off by 0.45 eV (55%) on average. One reference was measured in supercritical CO₂, and one is our slope through two measured rates. No barrier of a metal precursor, or on a nitride, was checked. As a rough test of energies, one molecule's ligand exchanges in r²SCAN+rVV10 released this share of a whole cycle's measured heat, which includes the film's condensation: 72% for Al₂O₃. These checks, and any counts of repeated searches, are from calculations in our DFT code, another code. On our DFT code's structures for 81 cases, VASP's barriers and energies differed from that code's by a mean 0.016 eV in r²SCAN+rVV10 (1.4% of their mean size), by 0.009 eV or less in HSE06-D3(BJ) and RPBE (under 1%), and by 0.031 eV in rev-vdW-DF2 (3%). In the 38 quickest of 64 cases that were repeated whole, r²SCAN+rVV10's values differed by a median 0.013 eV (1%). But three of those searches ended with another path or site, and had values up to fourfold, or 1.5 eV, apart. RPBE has no dispersion term, so can put a state that dispersion binds, as it does a large adsorbed molecule, far too high. The methods' agreement is therefore also counted without it."], "members": [{"member": "Br", "note": "The path rises with no saddle."}, {"member": "Cl", "note": "The path rises with no saddle."}, {"member": "I", "note": "Only a part of the step has a saddle."}, {"member": "Me", "note": "It lies at whichever site of one amorphous patch its own search chose, so a difference from another member can be that of their sites.", "r²SCAN+rVV10": 1.11, "HSE06-D3(BJ)": 1.23, "rev-vdW-DF2": 1.05, "RPBE": 1.12}, {"member": "NMe₂", "note": "A path with no barrier was found."}, {"member": "OMe (monomer)", "note": "It lies at whichever site of one amorphous patch its own search chose, so a difference from another member can be that of their sites.", "r²SCAN+rVV10": 0.5, "HSE06-D3(BJ)": 0.56, "rev-vdW-DF2": 0.45, "RPBE": 0.67}], "agreement": {"margin": 0.03, "all methods but RPBE": {"on_each_member's_sign": {"agree": 2, "disagree": 0}, "on_each_pair's_order": {"agree": 1, "disagree": 0}}, "all methods": {"on_each_member's_sign": {"agree": 2, "disagree": 0}, "on_each_pair's_order": {"agree": 1, "disagree": 0}}, "HSE06-D3(BJ) against r²SCAN+rVV10": {"on_each_member's_sign": {"agree": 2, "disagree": 0}, "on_each_pair's_order": {"agree": 1, "disagree": 0}, "mean_difference": 0.09, "mean_absolute_difference_as_percent_of_the_mean_size": 11.2, "mean_absolute_difference_in_changes_between_members_as_percent_of_their_mean_size": 9.8}, "rev-vdW-DF2 against r²SCAN+rVV10": {"on_each_member's_sign": {"agree": 2, "disagree": 0}, "on_each_pair's_order": {"agree": 1, "disagree": 0}, "mean_difference": -0.055, "mean_absolute_difference_as_percent_of_the_mean_size": 6.8, "mean_absolute_difference_in_changes_between_members_as_percent_of_their_mean_size": 1.6}, "RPBE against r²SCAN+rVV10": {"on_each_member's_sign": {"agree": 2, "disagree": 0}, "on_each_pair's_order": {"agree": 1, "disagree": 0}, "mean_difference": 0.09, "mean_absolute_difference_as_percent_of_the_mean_size": 11.2, "mean_absolute_difference_in_changes_between_members_as_percent_of_their_mean_size": 26.2}}}, {"quantity": "the largest rise on the whole way from the reactants to the products, any desorption included, in eV", "methods_and_checks": ["Plane-wave PAW DFT on slabs in VASP 6.6.1, with no zero-point terms. A learned potential proposed the structures, r²SCAN+rVV10 converged them, and any other method is a single point on those. This sort of step missed our check against measurements. Against 4 measured apparent activation energies, of silanes with silica's OH and of water with Al–CH₃, with zero-point terms added, r²SCAN+rVV10 was off by 0.27 eV on average (31% of their mean size), and too low in 2. On the same structures the error was 0.26 eV (30%) in HSE06-D3(BJ), 0.28 eV (33%) in rev-vdW-DF2, 0.48 eV (56%) in RPBE. Of 5 differences over 0.3 eV between those cases, r²SCAN+rVV10 had the right sign in 3, and was off by 0.45 eV (55%) on average. One reference was measured in supercritical CO₂, and one is our slope through two measured rates. No barrier of a metal precursor, or on a nitride, was checked. As a rough test of energies, one molecule's ligand exchanges in r²SCAN+rVV10 released this share of a whole cycle's measured heat, which includes the film's condensation: 72% for Al₂O₃. These checks, and any counts of repeated searches, are from calculations in our DFT code, another code. On our DFT code's structures for 81 cases, VASP's barriers and energies differed from that code's by a mean 0.016 eV in r²SCAN+rVV10 (1.4% of their mean size), by 0.009 eV or less in HSE06-D3(BJ) and RPBE (under 1%), and by 0.031 eV in rev-vdW-DF2 (3%). In the 38 quickest of 64 cases that were repeated whole, r²SCAN+rVV10's values differed by a median 0.013 eV (1%). But three of those searches ended with another path or site, and had values up to fourfold, or 1.5 eV, apart. RPBE has no dispersion term, so can put a state that dispersion binds, as it does a large adsorbed molecule, far too high. The methods' agreement is therefore also counted without it."], "members": [{"member": "Br", "note": "No saddle was found. Its own record lists a doubt. Its path starts with one bond already parted, for which no saddle was located. A deeper minimum, in which a bond had already parted, isn't counted. It lies at whichever site of one amorphous patch its own search chose, so a difference from another member can be that of their sites.", "r²SCAN+rVV10": 1.33, "HSE06-D3(BJ)": 1.34, "rev-vdW-DF2": 1.17, "RPBE": 0.75}, {"member": "Cl", "note": "No saddle was found. Its own record lists a doubt. Its path starts with one bond already parted, for which no saddle was located. It lies at whichever site of one amorphous patch its own search chose, so a difference from another member can be that of their sites.", "r²SCAN+rVV10": 1.39, "HSE06-D3(BJ)": 1.33, "rev-vdW-DF2": 1.19, "RPBE": 0.62}, {"member": "I", "note": "Its own record lists a doubt. It lies at whichever site of one amorphous patch its own search chose, so a difference from another member can be that of their sites.", "r²SCAN+rVV10": 1.72, "HSE06-D3(BJ)": 1.78, "rev-vdW-DF2": 1.51, "RPBE": 1.53}, {"member": "Me", "note": "It lies at whichever site of one amorphous patch its own search chose, so a difference from another member can be that of their sites.", "r²SCAN+rVV10": 1.11, "HSE06-D3(BJ)": 1.23, "rev-vdW-DF2": 1.05, "RPBE": 1.62}, {"member": "NMe₂", "note": "A path with no barrier was found. The rise from the adsorbed complex is unknown."}, {"member": "OMe (monomer)", "note": "It lies at whichever site of one amorphous patch its own search chose, so a difference from another member can be that of their sites.", "r²SCAN+rVV10": 1.2, "HSE06-D3(BJ)": 1.07, "rev-vdW-DF2": 1.05, "RPBE": 0.67}], "agreement": {"margin": 0.03, "all methods but RPBE": {"on_each_member's_sign": {"agree": 5, "disagree": 0}, "on_each_pair's_order": {"agree": 8, "disagree": 1, "too_close_to_tell": 1}}, "all methods": {"on_each_member's_sign": {"agree": 5, "disagree": 0}, "on_each_pair's_order": {"agree": 4, "disagree": 6}}, "HSE06-D3(BJ) against r²SCAN+rVV10": {"on_each_member's_sign": {"agree": 5, "disagree": 0}, "on_each_pair's_order": {"agree": 8, "disagree": 1, "too_close_to_tell": 1}, "mean_difference": 0.0, "mean_absolute_difference_as_percent_of_the_mean_size": 5.6, "mean_absolute_difference_in_changes_between_members_as_percent_of_their_mean_size": 44.0}, "rev-vdW-DF2 against r²SCAN+rVV10": {"on_each_member's_sign": {"agree": 5, "disagree": 0}, "on_each_pair's_order": {"agree": 8, "disagree": 0, "too_close_to_tell": 2}, "mean_difference": -0.156, "mean_absolute_difference_as_percent_of_the_mean_size": 11.6, "mean_absolute_difference_in_changes_between_members_as_percent_of_their_mean_size": 24.8}, "RPBE against r²SCAN+rVV10": {"on_each_member's_sign": {"agree": 5, "disagree": 0}, "on_each_pair's_order": {"agree": 4, "disagree": 6}, "mean_difference": -0.312, "mean_absolute_difference_as_percent_of_the_mean_size": 38.2, "mean_absolute_difference_in_changes_between_members_as_percent_of_their_mean_size": 209.2}}}, {"quantity": "the saddle's energy from the gas, in eV", "methods_and_checks": ["Plane-wave PAW DFT on slabs in VASP 6.6.1, with no zero-point terms. A learned potential proposed the structures, r²SCAN+rVV10 converged them, and any other method is a single point on those. This sort of step missed our check against measurements. Against 4 measured apparent activation energies, of silanes with silica's OH and of water with Al–CH₃, with zero-point terms added, r²SCAN+rVV10 was off by 0.27 eV on average (31% of their mean size), and too low in 2. On the same structures the error was 0.26 eV (30%) in HSE06-D3(BJ), 0.28 eV (33%) in rev-vdW-DF2, 0.48 eV (56%) in RPBE. Of 5 differences over 0.3 eV between those cases, r²SCAN+rVV10 had the right sign in 3, and was off by 0.45 eV (55%) on average. One reference was measured in supercritical CO₂, and one is our slope through two measured rates. No barrier of a metal precursor, or on a nitride, was checked. As a rough test of energies, one molecule's ligand exchanges in r²SCAN+rVV10 released this share of a whole cycle's measured heat, which includes the film's condensation: 72% for Al₂O₃. These checks, and any counts of repeated searches, are from calculations in our DFT code, another code. On our DFT code's structures for 81 cases, VASP's barriers and energies differed from that code's by a mean 0.016 eV in r²SCAN+rVV10 (1.4% of their mean size), by 0.009 eV or less in HSE06-D3(BJ) and RPBE (under 1%), and by 0.031 eV in rev-vdW-DF2 (3%). In the 38 quickest of 64 cases that were repeated whole, r²SCAN+rVV10's values differed by a median 0.013 eV (1%). But three of those searches ended with another path or site, and had values up to fourfold, or 1.5 eV, apart. RPBE has no dispersion term, so can put a state that dispersion binds, as it does a large adsorbed molecule, far too high. The methods' agreement is therefore also counted without it."], "members": [{"member": "Br", "note": "The path rises with no saddle."}, {"member": "Cl", "note": "The path rises with no saddle."}, {"member": "I", "note": "Only a part of the step has a saddle."}, {"member": "Me", "note": "It lies at whichever site of one amorphous patch its own search chose, so a difference from another member can be that of their sites.", "r²SCAN+rVV10": 0.39, "HSE06-D3(BJ)": 0.45, "rev-vdW-DF2": 0.46, "RPBE": 1.62}, {"member": "NMe₂", "note": "A path with no barrier was found."}, {"member": "OMe (monomer)", "note": "It lies at whichever site of one amorphous patch its own search chose, so a difference from another member can be that of their sites.", "r²SCAN+rVV10": -2.64, "HSE06-D3(BJ)": -2.32, "rev-vdW-DF2": -2.14, "RPBE": 0.24}], "agreement": {"margin": 0.03, "all methods but RPBE": {"on_each_member's_sign": {"agree": 2, "disagree": 0}, "on_each_pair's_order": {"agree": 1, "disagree": 0}}, "all methods": {"on_each_member's_sign": {"agree": 1, "disagree": 1}, "on_each_pair's_order": {"agree": 1, "disagree": 0}}, "HSE06-D3(BJ) against r²SCAN+rVV10": {"on_each_member's_sign": {"agree": 2, "disagree": 0}, "on_each_pair's_order": {"agree": 1, "disagree": 0}, "mean_difference": 0.19, "mean_absolute_difference_as_percent_of_the_mean_size": 12.5, "mean_absolute_difference_in_changes_between_members_as_percent_of_their_mean_size": 8.6}, "rev-vdW-DF2 against r²SCAN+rVV10": {"on_each_member's_sign": {"agree": 2, "disagree": 0}, "on_each_pair's_order": {"agree": 1, "disagree": 0}, "mean_difference": 0.285, "mean_absolute_difference_as_percent_of_the_mean_size": 18.8, "mean_absolute_difference_in_changes_between_members_as_percent_of_their_mean_size": 14.2}, "RPBE against r²SCAN+rVV10": {"on_each_member's_sign": {"agree": 1, "disagree": 1}, "on_each_pair's_order": {"agree": 1, "disagree": 0}, "mean_difference": 2.05, "mean_absolute_difference_as_percent_of_the_mean_size": 135.6, "mean_absolute_difference_in_changes_between_members_as_percent_of_their_mean_size": 54.5}}}, {"quantity": "the adsorption energy, in eV", "methods_and_checks": ["Plane-wave PAW DFT on slabs in VASP 6.6.1, with no zero-point terms. A learned potential proposed the structures, r²SCAN+rVV10 converged them, and any other method is a single point on those. This sort of step missed our check against measurements. Against 4 measured apparent activation energies, of silanes with silica's OH and of water with Al–CH₃, with zero-point terms added, r²SCAN+rVV10 was off by 0.27 eV on average (31% of their mean size), and too low in 2. On the same structures the error was 0.26 eV (30%) in HSE06-D3(BJ), 0.28 eV (33%) in rev-vdW-DF2, 0.48 eV (56%) in RPBE. Of 5 differences over 0.3 eV between those cases, r²SCAN+rVV10 had the right sign in 3, and was off by 0.45 eV (55%) on average. One reference was measured in supercritical CO₂, and one is our slope through two measured rates. No barrier of a metal precursor, or on a nitride, was checked. As a rough test of energies, one molecule's ligand exchanges in r²SCAN+rVV10 released this share of a whole cycle's measured heat, which includes the film's condensation: 72% for Al₂O₃. These checks, and any counts of repeated searches, are from calculations in our DFT code, another code. On our DFT code's structures for 81 cases, VASP's barriers and energies differed from that code's by a mean 0.016 eV in r²SCAN+rVV10 (1.4% of their mean size), by 0.009 eV or less in HSE06-D3(BJ) and RPBE (under 1%), and by 0.031 eV in rev-vdW-DF2 (3%). In the 38 quickest of 64 cases that were repeated whole, r²SCAN+rVV10's values differed by a median 0.013 eV (1%). But three of those searches ended with another path or site, and had values up to fourfold, or 1.5 eV, apart. RPBE has no dispersion term, so can put a state that dispersion binds, as it does a large adsorbed molecule, far too high. The methods' agreement is therefore also counted without it."], "members": [{"member": "Br", "note": "Its own record lists a doubt. Its path starts with one bond already parted, for which no saddle was located. A deeper minimum, in which a bond had already parted, isn't counted. It lies at whichever site of one amorphous patch its own search chose, so a difference from another member can be that of their sites.", "r²SCAN+rVV10": -1.84, "HSE06-D3(BJ)": -1.89, "rev-vdW-DF2": -1.45, "RPBE": 0.12}, {"member": "Cl", "note": "Its own record lists a doubt. Its path starts with one bond already parted, for which no saddle was located. It lies at whichever site of one amorphous patch its own search chose, so a difference from another member can be that of their sites.", "r²SCAN+rVV10": -2.13, "HSE06-D3(BJ)": -2.07, "rev-vdW-DF2": -1.69, "RPBE": -0.15}, {"member": "I", "note": "Its own record lists a doubt. In its adsorbed state a bond of the surface's own has already changed. It lies at whichever site of one amorphous patch its own search chose, so a difference from another member can be that of their sites.", "r²SCAN+rVV10": -1.75, "HSE06-D3(BJ)": -1.91, "rev-vdW-DF2": -1.4, "RPBE": 0.38}, {"member": "Me", "note": "It lies at whichever site of one amorphous patch its own search chose, so a difference from another member can be that of their sites.", "r²SCAN+rVV10": -0.73, "HSE06-D3(BJ)": -0.79, "rev-vdW-DF2": -0.59, "RPBE": 0.5}, {"member": "NMe₂", "note": "Its own record lists a doubt. It lies at whichever site of one amorphous patch its own search chose, so a difference from another member can be that of their sites.", "r²SCAN+rVV10": -2.59, "HSE06-D3(BJ)": -2.23, "rev-vdW-DF2": -2.09, "RPBE": 0.97}, {"member": "OMe (monomer)", "note": "It lies at whichever site of one amorphous patch its own search chose, so a difference from another member can be that of their sites.", "r²SCAN+rVV10": -3.14, "HSE06-D3(BJ)": -2.88, "rev-vdW-DF2": -2.59, "RPBE": -0.43}], "agreement": {"margin": 0.03, "all methods but RPBE": {"on_each_member's_sign": {"agree": 6, "disagree": 0}, "on_each_pair's_order": {"agree": 14, "disagree": 0, "too_close_to_tell": 1}}, "all methods": {"on_each_member's_sign": {"agree": 2, "disagree": 4}, "on_each_pair's_order": {"agree": 10, "disagree": 4, "too_close_to_tell": 1}}, "HSE06-D3(BJ) against r²SCAN+rVV10": {"on_each_member's_sign": {"agree": 6, "disagree": 0}, "on_each_pair's_order": {"agree": 14, "disagree": 0, "too_close_to_tell": 1}, "mean_difference": 0.0683, "mean_absolute_difference_as_percent_of_the_mean_size": 7.8, "mean_absolute_difference_in_changes_between_members_as_percent_of_their_mean_size": 24.7}, "rev-vdW-DF2 against r²SCAN+rVV10": {"on_each_member's_sign": {"agree": 6, "disagree": 0}, "on_each_pair's_order": {"agree": 15, "disagree": 0}, "mean_difference": 0.395, "mean_absolute_difference_as_percent_of_the_mean_size": 19.5, "mean_absolute_difference_in_changes_between_members_as_percent_of_their_mean_size": 17.2}, "RPBE against r²SCAN+rVV10": {"on_each_member's_sign": {"agree": 2, "disagree": 4}, "on_each_pair's_order": {"agree": 11, "disagree": 4}, "mean_difference": 2.26, "mean_absolute_difference_as_percent_of_the_mean_size": 111.4, "mean_absolute_difference_in_changes_between_members_as_percent_of_their_mean_size": 94.5}}}, {"quantity": "the reaction energy, in eV", "methods_and_checks": ["Plane-wave PAW DFT on slabs in VASP 6.6.1, with no zero-point terms. A learned potential proposed the structures, r²SCAN+rVV10 converged them, and any other method is a single point on those. This sort of step missed our check against measurements. Against 4 measured apparent activation energies, of silanes with silica's OH and of water with Al–CH₃, with zero-point terms added, r²SCAN+rVV10 was off by 0.27 eV on average (31% of their mean size), and too low in 2. On the same structures the error was 0.26 eV (30%) in HSE06-D3(BJ), 0.28 eV (33%) in rev-vdW-DF2, 0.48 eV (56%) in RPBE. Of 5 differences over 0.3 eV between those cases, r²SCAN+rVV10 had the right sign in 3, and was off by 0.45 eV (55%) on average. One reference was measured in supercritical CO₂, and one is our slope through two measured rates. No barrier of a metal precursor, or on a nitride, was checked. As a rough test of energies, one molecule's ligand exchanges in r²SCAN+rVV10 released this share of a whole cycle's measured heat, which includes the film's condensation: 72% for Al₂O₃. These checks, and any counts of repeated searches, are from calculations in our DFT code, another code. On our DFT code's structures for 81 cases, VASP's barriers and energies differed from that code's by a mean 0.016 eV in r²SCAN+rVV10 (1.4% of their mean size), by 0.009 eV or less in HSE06-D3(BJ) and RPBE (under 1%), and by 0.031 eV in rev-vdW-DF2 (3%). In the 38 quickest of 64 cases that were repeated whole, r²SCAN+rVV10's values differed by a median 0.013 eV (1%). But three of those searches ended with another path or site, and had values up to fourfold, or 1.5 eV, apart. RPBE has no dispersion term, so can put a state that dispersion binds, as it does a large adsorbed molecule, far too high. The methods' agreement is therefore also counted without it."], "members": [{"member": "Br", "note": "Its own record lists a doubt. In RPBE another of its products lies lower. A deeper minimum, in which a bond had already parted, isn't counted. It lies at whichever site of one amorphous patch its own search chose, so a difference from another member can be that of their sites.", "r²SCAN+rVV10": -0.67, "HSE06-D3(BJ)": -0.59, "rev-vdW-DF2": -0.35, "RPBE": 1.12}, {"member": "Cl", "note": "Its own record lists a doubt. It lies at whichever site of one amorphous patch its own search chose, so a difference from another member can be that of their sites.", "r²SCAN+rVV10": -0.74, "HSE06-D3(BJ)": -0.74, "rev-vdW-DF2": -0.5, "RPBE": 0.47}, {"member": "I", "note": "Its own record lists a doubt. In RPBE another of its products lies lower. It lies at whichever site of one amorphous patch its own search chose, so a difference from another member can be that of their sites.", "r²SCAN+rVV10": -0.37, "HSE06-D3(BJ)": -0.44, "rev-vdW-DF2": -0.14, "RPBE": 0.95}, {"member": "Me", "note": "It lies at whichever site of one amorphous patch its own search chose, so a difference from another member can be that of their sites.", "r²SCAN+rVV10": -1.4, "HSE06-D3(BJ)": -1.38, "rev-vdW-DF2": -1.25, "RPBE": -0.42}, {"member": "NMe₂", "note": "Its own record lists a doubt. It lies at whichever site of one amorphous patch its own search chose, so a difference from another member can be that of their sites.", "r²SCAN+rVV10": -2.3, "HSE06-D3(BJ)": -2.16, "rev-vdW-DF2": -2.0, "RPBE": -0.71}, {"member": "OMe (monomer)", "note": "It lies at whichever site of one amorphous patch its own search chose, so a difference from another member can be that of their sites.", "r²SCAN+rVV10": -2.14, "HSE06-D3(BJ)": -2.06, "rev-vdW-DF2": -1.77, "RPBE": -0.42}], "agreement": {"margin": 0.03, "all methods but RPBE": {"on_each_member's_sign": {"agree": 6, "disagree": 0}, "on_each_pair's_order": {"agree": 15, "disagree": 0}}, "all methods": {"on_each_member's_sign": {"agree": 3, "disagree": 3}, "on_each_pair's_order": {"agree": 13, "disagree": 1, "too_close_to_tell": 1}}, "HSE06-D3(BJ) against r²SCAN+rVV10": {"on_each_member's_sign": {"agree": 6, "disagree": 0}, "on_each_pair's_order": {"agree": 15, "disagree": 0}, "mean_difference": 0.0417, "mean_absolute_difference_as_percent_of_the_mean_size": 5.1, "mean_absolute_difference_in_changes_between_members_as_percent_of_their_mean_size": 9.2}, "rev-vdW-DF2 against r²SCAN+rVV10": {"on_each_member's_sign": {"agree": 6, "disagree": 0}, "on_each_pair's_order": {"agree": 15, "disagree": 0}, "mean_difference": 0.268, "mean_absolute_difference_as_percent_of_the_mean_size": 21.1, "mean_absolute_difference_in_changes_between_members_as_percent_of_their_mean_size": 9.7}, "RPBE against r²SCAN+rVV10": {"on_each_member's_sign": {"agree": 3, "disagree": 3}, "on_each_pair's_order": {"agree": 13, "disagree": 1, "too_close_to_tell": 1}, "mean_difference": 1.43, "mean_absolute_difference_as_percent_of_the_mean_size": 113.0, "mean_absolute_difference_in_changes_between_members_as_percent_of_their_mean_size": 39.7}}}]}